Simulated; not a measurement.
{"material": "amorphous SiO₂/largely crystalline HfO₂ with an oxide layer of 50% Ce and 50% Li", "family": "dipole layers between amorphous silica and largely crystalline hafnia", "design": {"dopant": "Li", "codopant": "Ce", "share": 50}, "added_cations_1e14_per_cm2": {"Ce": 3.63, "Li": 3.63}, "method": "Learned potentials made this structure. NEP89 quenched the two films, and PET-MAD relaxed them, and then, with every mass set to 25 u, melted the middle of the stack at 5000 K, held it at 3200 K for 4.5 ps, cooled it to 1400 K in 9 ps and then to 100 K, and relaxed it. r²SCAN at 500 eV (PAW, Γ point, dipole correction) then relaxed it for up to 12 steps, towards 0.12 eV/Å. Atoms tagged 0 stayed where the potentials put them, and those tagged 2 moved as one body. The undoped stacks' and crystalline oxides' values were calculated beforehand in the DFT code, with the same PAW files. A threshold shift is the vacuum step of a blank, which is the same stack with a layer of HfO₂, less this stack's.", "check_against_measurements": "This method missed its check: for six elements, differences between mean shifts were 0.32 V off, where 0.25 was allowed and predicting no change gives 0.44. That supports a large change's direction, and not its size. The other quantities are unchecked. No measured shift was compared for Ce. No measured shift was compared for Li.", "limits": "There is no silicon channel, gate metal or fixed charge, and the layer was put at the interface by hand. The potentials have no explicit long-range electrostatics. PET-MAD's energies favour large dipoles more than r²SCAN's do, so it probably exaggerates differences between layers. The slab's free faces can set its gap. The melt's height is fixed by an assumed volume for each oxide, which the added thickness mostly repeats.", "note": "This is one small glass. Its step scatters from glass to glass by 0.6 to 1.2 V, depending on the layer, so only the mean of many is a prediction. A state's shares are as the DFT code divides it among the atoms, and another division would give other shares.", "zero_of_the_shifts": "The blank only adds HfO₂ to HfO₂, which should shift nothing, yet its vacuum step lies 0.26 ± 0.05 V from that of the stack with no layer, for an unknown cause. So the zero of these shifts is unsure by about that much, and those from the blank were mostly more negative than the measured ones.", "threshold_shift_of_all_cells_V": {"mean": -0.729, "standard_error": 0.064, "cells": 121, "mean_from_the_stack_with_no_layer": -0.467}, "r2SCAN": {"vacuum_step_hafnia_less_silica_eV": -1.396, "slab_gap_eV": 1.207, "highest_filled_state_shares": {"Si": 0.0, "O": 0.95, "Hf": 0.04, "Li": 0.0, "Ce": 0.0}, "lowest_empty_state_shares": {"Si": 0.0, "O": 0.06, "Hf": 0.0, "Li": 0.0, "Ce": 0.94}, "threshold_shift_V": -0.517, "largest_force_left_eV_per_angstrom": 0.402, "dopants": {"Ce": {"effective_coordination_number": 5.2, "oxygen_bond_angstrom": 2.268, "share_of_its_oxygens_on_Si": 0.53, "share_of_its_oxygens_on_Hf": 0.47}, "Li": {"effective_coordination_number": 2.85, "oxygen_bond_angstrom": 1.917, "share_of_its_oxygens_on_Si": 0.42, "share_of_its_oxygens_on_Hf": 0.75}}, "Si_O_Si_bridges": 40, "oxygens_on_one_Si": 16, "O_O_bonds": 0}, "structure_from_the_learned_potentials": {"cell_angstrom": [10.5, 10.5, 29.0], "elements": "Si Si O O O O Si Si O Si Si Si O O Si O O O O O Si Si Si O Si Si O O Si Si O Si O O O O O Si Si O O O O O O O O O O O Si O Si O O O Si O O O Si O O O O O O O O Si Si O O O O O O O O Hf Hf O Hf Hf O O Hf O O Hf Hf O O O Hf O O O O O O O Hf O O Hf Hf Hf Hf O O Hf Hf O O O Hf Hf O O O O O O Hf O O Hf Hf O O O O Hf O O Hf O O O Hf O Hf O Li Ce O O Ce O Ce O O Li O O O O Li O Li Ce", "tags": "010100010111011111010101011000001110111100011011101101011010000110011010122222112222222112211212121211111112222112212221112122121212211111221111111111111111111111", "positions_angstrom": [[0.085, 1.847, 6.53], [0.943, 8.008, 9.582], [5.733, 1.923, 9.192], [2.241, 1.84, 11.33], [9.48, 2.924, 5.898], [9.494, 8.159, 6.47], [8.336, 3.964, 6.525], [8.096, 6.346, 14.353], [6.788, 7.422, 6.24], [2.612, 3.389, 11.107], [6.901, 0.923, 9.76], [7.122, 2.098, 12.38], [6.843, 3.628, 5.951], [0.966, 8.946, 10.896], [3.949, 8.505, 12.214], [1.648, 4.402, 10.311], [5.515, 8.494, 12.813], [9.609, 6.777, 14.693], [8.656, 5.58, 6.421], [7.929, 9.286, 13.487], [0.212, 9.227, 6.821], [0.197, 5.08, 10.641], [4.4, 2.756, 8.797], [7.238, 2.477, 16.113], [8.275, 7.118, 6.902], [6.928, 8.34, 9.382], [0.483, 0.521, 13.097], [4.267, 8.167, 5.458], [3.259, 9.254, 6.209], [3.869, 7.798, 8.577], [1.657, 8.867, 6.097], [5.261, 3.991, 6.212], [8.996, 0.803, 14.885], [7.478, 8.361, 10.91], [3.524, 6.909, 12.132], [4.216, 2.88, 5.587], [3.625, 9.418, 10.938], [6.191, 1.454, 15.385], [7.13, 8.291, 12.466], [3.953, 3.447, 10.169], [1.594, 2.156, 5.981], [10.28, 0.24, 6.334], [2.362, 7.375, 9.005], [5.333, 7.885, 9.483], [0.209, 7.724, 17.687], [8.092, 7.309, 8.522], [8.399, 1.535, 9.552], [6.688, 3.478, 11.812], [8.753, 1.999, 12.641], [3.715, 9.208, 7.779], [9.876, 1.521, 13.689], [6.922, 9.947, 9.002], [5.203, 6.975, 6.137], [6.291, 1.81, 13.799], [8.313, 3.641, 8.106], [8.993, 9.1, 16.028], [8.147, 9.923, 14.972], [0.012, 2.103, 8.131], [0.136, 6.582, 9.905], [4.516, 6.73, 7.577], [3.172, 1.799, 6.258], [5.078, 5.465, 5.512], [3.427, 1.845, 7.869], [3.956, 9.485, 16.191], [9.743, 3.873, 10.089], [3.462, 0.288, 5.701], [4.916, 3.97, 7.824], [5.419, 0.666, 17.983], [6.733, 0.816, 11.379], [9.313, 2.744, 8.999], [3.402, 5.621, 13.17], [0.502, 9.185, 8.439], [3.005, 9.314, 13.302], [4.273, 4.207, 21.729], [1.796, 2.452, 23.487], [4.605, 5.957, 23.54], [9.855, 2.45, 23.541], [1.797, 5.954, 23.487], [2.965, 7.683, 18.017], [9.471, 6.003, 17.991], [3.162, 9.454, 22.014], [7.045, 9.455, 23.485], [5.75, 7.703, 23.115], [0.499, 4.199, 23.116], [4.273, 0.705, 21.73], [1.745, 7.704, 21.528], [0.498, 7.7, 23.115], [4.449, 6.024, 16.144], [4.726, 2.04, 15.886], [0.501, 0.7, 23.116], [8.413, 9.453, 22.013], [0.185, 0.589, 17.545], [5.693, 5.961, 19.545], [9.525, 0.701, 21.729], [4.332, 2.429, 18.082], [6.996, 7.7, 21.528], [10.422, 4.802, 16.577], [1.796, 9.452, 23.487], [2.856, 9.518, 19.841], [7.047, 5.955, 23.488], [8.391, 4.203, 18.005], [0.397, 9.499, 19.52], [6.867, 4.197, 19.383], [2.933, 2.436, 19.85], [0.432, 2.71, 19.057], [1.508, 7.724, 19.345], [1.805, 4.178, 19.414], [3.162, 5.956, 22.014], [5.748, 0.703, 23.116], [4.604, 9.453, 23.54], [7.043, 2.452, 23.485], [4.198, 9.517, 18.291], [9.388, 9.439, 18.091], [9.856, 5.951, 23.538], [1.745, 4.203, 21.53], [6.939, 6.82, 15.411], [8.412, 2.45, 22.015], [8.413, 5.951, 22.013], [4.602, 2.456, 23.542], [5.676, 9.435, 19.732], [2.892, 0.834, 17.841], [8.189, 9.457, 19.85], [9.523, 4.199, 21.73], [5.583, 4.203, 17.665], [3.163, 2.455, 22.013], [6.995, 0.702, 21.529], [8.159, 2.495, 19.946], [5.748, 4.204, 23.117], [1.945, 10.374, 11.853], [6.993, 4.204, 21.531], [8.243, 5.872, 19.89], [1.745, 0.705, 21.529], [9.524, 7.702, 21.726], [6.802, 7.725, 19.423], [8.203, 7.626, 18.008], [2.92, 5.951, 19.883], [6.858, 0.733, 19.432], [0.021, 2.696, 14.634], [4.274, 7.705, 21.727], [9.855, 9.45, 23.54], [1.438, 0.799, 19.238], [0.415, 5.737, 19.355], [4.221, 5.99, 18.147], [5.452, 7.854, 17.764], [5.451, 4.466, 11.188], [9.382, 2.34, 16.995], [7.597, 6.808, 12.885], [3.05, 4.198, 17.874], [5.983, 4.482, 15.369], [0.028, 5.184, 12.251], [0.297, 4.905, 14.392], [6.615, 10.342, 15.491], [5.658, 2.524, 19.599], [3.216, 0.665, 15.876], [3.058, 4.183, 12.455], [8.034, 4.73, 14.527], [4.917, 5.405, 13.721], [8.178, 0.64, 17.895], [10.491, 8.033, 15.719], [2.262, 5.872, 14.278], [9.55, 3.745, 19.805], [5.037, 7.984, 15.439]]}, "structure_after_r2SCAN": {"cell_angstrom": [10.5, 10.5, 29.0], "elements": "Si Si O O O O Si Si O Si Si Si O O Si O O O O O Si Si Si O Si Si O O Si Si O Si O O O O O Si Si O O O O O O O O O O O Si O Si O O O Si O O O Si O O O O O O O O Si Si O O O O O O O O Hf Hf O Hf Hf O O Hf O O Hf Hf O O O Hf O O O O O O O Hf O O Hf Hf Hf Hf O O Hf Hf O O O Hf Hf O O O O O O Hf O O Hf Hf O O O O Hf O O Hf O O O Hf O Hf O Li Ce O O Ce O Ce O O Li O O O O Li O Li Ce", "tags": "010100010111011111010101011000001110111100011011101101011010000110011010122222112222222112211212121211111112222112212221112122121212211111221111111111111111111111", "positions_angstrom": [[0.085, 1.847, 6.53], [0.93, 7.971, 9.547], [5.733, 1.923, 9.192], [2.179, 1.766, 11.237], [9.48, 2.924, 5.898], [9.494, 8.159, 6.47], [8.336, 3.964, 6.525], [8.104, 5.942, 14.17], [6.788, 7.422, 6.24], [2.552, 3.311, 11.024], [6.895, 0.884, 9.687], [6.986, 1.654, 12.556], [6.843, 3.628, 5.951], [0.946, 8.864, 10.882], [3.94, 8.403, 12.132], [1.634, 4.338, 10.19], [5.499, 8.187, 12.721], [9.613, 6.379, 14.501], [8.656, 5.58, 6.421], [7.969, 8.845, 13.442], [0.212, 9.227, 6.821], [0.215, 5.047, 10.583], [4.4, 2.756, 8.797], [7.232, 1.955, 15.992], [8.275, 7.118, 6.902], [6.93, 8.3, 9.362], [0.45, 0.309, 12.96], [4.267, 8.167, 5.458], [3.259, 9.254, 6.209], [3.869, 7.798, 8.577], [1.657, 8.867, 6.097], [5.261, 3.991, 6.212], [9.035, 0.332, 14.814], [7.488, 8.241, 10.881], [3.384, 6.844, 12.008], [4.216, 2.88, 5.587], [3.646, 9.32, 10.849], [6.186, 0.808, 15.46], [7.112, 7.946, 12.4], [3.965, 3.404, 10.205], [1.594, 2.156, 5.981], [10.28, 0.24, 6.334], [2.362, 7.375, 9.005], [5.343, 7.865, 9.467], [0.287, 7.165, 17.542], [8.092, 7.309, 8.522], [8.38, 1.538, 9.554], [6.348, 3.126, 12.595], [8.618, 1.693, 12.669], [3.715, 9.208, 7.779], [9.812, 1.188, 13.644], [6.947, 9.905, 8.962], [5.203, 6.975, 6.137], [6.24, 0.972, 13.821], [8.313, 3.641, 8.106], [9.165, 8.597, 15.893], [8.217, 9.424, 14.936], [0.012, 2.103, 8.131], [0.126, 6.534, 9.843], [4.516, 6.73, 7.577], [3.172, 1.799, 6.258], [5.078, 5.465, 5.512], [3.427, 1.845, 7.869], [4.074, 8.876, 15.982], [9.708, 3.845, 10.116], [3.462, 0.288, 5.701], [4.916, 3.97, 7.824], [5.522, 0.078, 17.764], [6.619, 0.712, 11.284], [9.313, 2.744, 8.999], [3.315, 5.544, 13.02], [0.502, 9.185, 8.439], [3.041, 9.26, 13.222], [4.34, 3.586, 21.538], [1.864, 1.831, 23.295], [4.673, 5.336, 23.349], [9.923, 1.828, 23.35], [1.864, 5.333, 23.296], [3.045, 7.031, 17.752], [9.543, 5.465, 17.846], [3.23, 8.832, 21.822], [7.113, 8.834, 23.294], [5.818, 7.082, 22.924], [0.566, 3.578, 22.925], [4.34, 0.084, 21.538], [1.813, 7.083, 21.337], [0.566, 7.079, 22.924], [4.574, 5.179, 15.923], [4.704, 1.449, 15.792], [0.569, 0.079, 22.925], [8.481, 8.832, 21.822], [0.26, 0.015, 17.402], [5.772, 5.336, 19.397], [9.593, 0.08, 21.537], [4.388, 1.836, 17.948], [7.063, 7.079, 21.337], [10.561, 4.452, 16.376], [1.864, 8.831, 23.295], [2.956, 8.858, 19.633], [7.114, 5.334, 23.297], [8.524, 3.619, 17.826], [0.494, 8.904, 19.367], [6.935, 3.567, 19.189], [2.991, 1.824, 19.664], [0.501, 2.136, 18.838], [1.629, 7.123, 19.142], [1.864, 3.586, 19.236], [3.229, 5.335, 21.823], [5.816, 0.082, 22.925], [4.672, 8.832, 23.349], [7.111, 1.831, 23.294], [4.287, 8.887, 18.073], [9.488, 8.856, 17.953], [9.924, 5.33, 23.347], [1.813, 3.582, 21.339], [6.921, 6.383, 15.19], [8.48, 1.829, 21.823], [8.48, 5.33, 21.822], [4.67, 1.835, 23.35], [5.751, 8.818, 19.504], [2.977, 0.174, 17.671], [8.261, 8.851, 19.667], [9.59, 3.578, 21.538], [5.641, 3.557, 17.568], [3.23, 1.834, 21.822], [7.063, 0.081, 21.338], [8.246, 1.881, 19.732], [5.815, 3.583, 22.926], [1.971, 10.286, 11.761], [7.06, 3.583, 21.339], [8.313, 5.278, 19.692], [1.813, 0.084, 21.337], [9.591, 7.081, 21.535], [6.864, 7.102, 19.226], [8.262, 7.051, 17.807], [3.022, 5.334, 19.677], [6.923, 0.122, 19.253], [-0.064, 2.365, 14.576], [4.342, 7.084, 21.536], [9.923, 8.829, 23.349], [1.533, 0.19, 19.066], [0.504, 5.152, 19.185], [4.338, 5.311, 17.973], [5.494, 7.158, 17.568], [5.602, 4.524, 11.734], [9.438, 1.758, 16.91], [7.546, 6.4, 12.689], [3.094, 3.562, 17.69], [6.036, 3.824, 14.886], [0.083, 5.111, 12.192], [0.414, 4.585, 14.29], [6.731, 9.748, 15.565], [5.725, 1.881, 19.468], [3.274, 0.019, 15.63], [2.811, 4.079, 12.452], [8.101, 4.321, 14.372], [4.881, 5.286, 13.397], [8.265, 0.071, 17.727], [10.634, 7.531, 15.562], [2.358, 5.868, 14.271], [9.621, 3.167, 19.626], [4.891, 7.216, 15.249]]}, "run_times": ["melt and quench of 2 cells with the learned potential PET-MAD, 64 runs (162 atoms): 2,129 to 5,358 s each on 4 vCPUs (AMD EPYC, Intel Xeon).", "r²SCAN relaxation, 128 runs (162 atoms): 332 to 5,263 s each on 16 vCPUs (AMD EPYC, Intel Xeon).", "HSE06 single point, 4 runs (162 atoms): 456 to 1,578 s each on 16 vCPUs (AMD EPYC, Intel Xeon)."]}